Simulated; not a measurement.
{"formula": "K2Fe2O(BO3)2", "space_group": "P321", "property": "orbital make-up of the electronic states", "method": {"name": "r²SCAN+U (U = 2.5 eV on Fe), with Löwdin's projections of the states", "program": "our DFT code", "known_error": "In our tests on eleven compounds of Cr to Ni, VASP's U, which acts on other orbitals than our DFT code's, gave the d states 1 to 9 points more of the valence edge, in one made the lowest empty state another band's, and moved the d states' centre up by up to 0.4 eV and the anion's p down by up to 0.6 in the five where those were compared, while another choice of orbitals often changes a share by 10 to 60% of itself."}, "notes": ["Our DFT code projects the states on free atoms' orbitals, made orthogonal by Löwdin's method, and our own script averages over energy, so counts and shares are approximate.", "A shell's centre is the mean energy of the middle 80% of its filled states, over all its element's atoms, and its marks are the means around their 10% and 90% points. Its count includes its share of the bonds, so a formally empty shell has one too.", "What a shell has below the lowest energy that is counted, as in the 2s bands of N, O and F, is left out, so its count can be short.", "Energies are from the valence-band top, and states are counted down to −12 eV, or −17 for K 3p. A shell may have gaps between its marks, so its centre is a mean and needn't be a level. Weight in a distant band can pull a mark far out, and the centre too.", "The U lowers the filled states of the shell that it acts on and raises the empty ones, so these figures depend on its size.", "The shares of the highest filled and the lowest empty state are means over any states that are degenerate with them. Those within 0.3 eV can differ, since a flatter band nearby can outweigh that state.", "The rest of the states lies in shells that aren't named, such as most elements' outer s, or in no orbital, as between the atoms. Most metals' empty p shells aren't projected on, so their neighbours' counts and shares take in part of that weight.", "The remaining notes are on the crystal's structure and ground state.", "In our tests on oxides, the gap in r²SCAN with a U missed measured ones by 0.5 eV on average, and was about as often too wide as too narrow.", "r²SCAN+U can choose the wrong magnetic order, or give one to a crystal that really has none."], "values": {"filled_shells": {"K 3p": {"electrons_per_atom": 6.0, "centre_eV": -11.61, "lower_mark_eV": -11.8, "upper_mark_eV": -11.4}, "Fe 3d": {"electrons_per_atom": 5.7, "centre_eV": -4.89, "lower_mark_eV": -6.9, "upper_mark_eV": -1.1}, "B 2p": {"electrons_per_atom": 1.0, "centre_eV": -4.28, "lower_mark_eV": -6.1, "upper_mark_eV": -2.8}, "O 2p": {"electrons_per_atom": 5.1, "centre_eV": -2.65, "lower_mark_eV": -6.1, "upper_mark_eV": -0.6}}, "shares_within_0.3_eV_of_the_valence_band_top_percent": {"O 2p": 86, "Fe 3d": 12, "the rest": 2}, "shares_within_0.3_eV_of_the_conduction_band_bottom_percent": {"Fe 3d": 86, "O 2p": 11, "B 2p": 1, "the rest": 2}, "shares_of_the_highest_filled_state_percent": {"O 2p": 86, "Fe 3d": 12, "the rest": 2}, "shares_of_the_lowest_empty_state_percent": {"Fe 3d": 87, "O 2p": 9, "B 2p": 2, "the rest": 2}}, "structure": {"cell": {"a": 8.771, "c": 8.58}, "sites": [["K", "3e", 0.3491, 0, 0], ["K", "3f", 0.3226, 0, 0.5], ["Fe", "2c", 0, 0, 0.2112], ["Fe", "2d", "1/3", "2/3", 0.3071], ["Fe", "2d", "1/3", "2/3", 0.731], ["B", "6g", 0.001, 0.6658, 0.7583], ["O", "1a", 0, 0, 0], ["O", "2d", "1/3", "2/3", 0.519], ["O", "6g", 0.0703, 0.8394, 0.2804], ["O", "6g", 0.1009, 0.5863, 0.2411], ["O", "6g", 0.1763, 0.7417, 0.7973]], "relaxed_in": "r²SCAN+U (U = 2.5 eV on Fe)", "starting_structure": "a measured one from the Crystallography Open Database"}, "ground_state": {"method": "r²SCAN+U", "program": "our DFT code", "energy_above_hull_meV_per_atom": 18, "magnetic_order": "ferrimagnetic"}, "notes_on_the_results": {"notes": ["The highest energy at which K 3p holds most of the states is −11.36 eV, and the next band begins 4.10 eV above that.", "The remaining notes are on the crystal's structure and ground state.", "Its opposed Fe moments are equal, as in an antiferromagnet, and it counts as ferrimagnetic only because no symmetry relates their sites."]}, "run_times": {"this_property": ["Our DFT code, r²SCAN+U single point with density of states (39 atoms, 48 k-points, 448-point k-mesh for the density of states, spin-polarised): 6.7 min on 16 vCPUs (AMD EPYC)."]}}